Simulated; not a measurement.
{"formula": "In4GeSe4", "space_group": "Pa-3", "property": "electric field gradients and quadrupole couplings", "method": {"name": "r²SCAN+rVV10", "program": "dft", "known_error": "In our tests on 74 crystals, 83 quadrupole couplings of various elements lay typically 10% from the measured ones, and within 25% four times in five, though small ones can be far off."}, "notes": ["The gradients are for atoms at rest. Vzz is the tensor's principal value of largest size. A coupling is the size of eQVzz/h, for the isotope's tabulated quadrupole moment Q (Stone, IAEA, INDC(NDS)-0833, 2021). A site's number counts its element's sites in the structure's order.", "Spin–orbit coupling is left out, which can move the gradients at and beside In. In our tests it moved some heavy elements' by next to nothing, and Bi's in Bi₂Se₃ by over half.", "The remaining notes are on the crystal's structure and ground state.", "The gap in r²SCAN+rVV10 is typically 20 to 30% too narrow, by our tests."], "values": {"sites": {"In1": {"Vzz_1e21_V_per_m2": -13.5, "asymmetry": 0.0, "Vzz_axis": "along ⟨111⟩ (towards a neighbouring Ge)", "isotope": "115In", "quadrupole_coupling_size_MHz": 253, "highest_NQR_line_MHz": 42.1}, "In2": {"Vzz_1e21_V_per_m2": -14.7, "asymmetry": 0.39, "Vzz_axis": "towards a neighbouring Ge", "isotope": "115In", "quadrupole_coupling_size_MHz": 275, "highest_NQR_line_MHz": 45.2}, "Ge": {"Vzz_1e21_V_per_m2": -0.31, "asymmetry": 0.0, "isotope": "73Ge", "quadrupole_coupling_size_MHz": 1.49, "highest_NQR_line_MHz": 0.248}, "Se1": {"Vzz_1e21_V_per_m2": -14.1, "asymmetry": 0.0}, "Se2": {"Vzz_1e21_V_per_m2": 9.34, "asymmetry": 0.75}}}, "structure": {"cell": {"a": 12.564}, "sites": [["In", "8c", 0.2207, 0.2207, 0.2207], ["In", "24d", 0.0403, 0.5604, 0.7216], ["Ge", "8c", 0.0997, 0.0997, 0.0997], ["Se", "8c", 0.4252, 0.4252, 0.4252], ["Se", "24d", 0.073, 0.7389, 0.1692]], "relaxed_in": "r²SCAN+rVV10", "starting_structure": "a calculated one from the Materials Project"}, "ground_state": {"method": "r²SCAN+rVV10", "program": "dft", "energy_above_hull_meV_per_atom": 6, "magnetic_order": "none"}, "notes_on_the_results": {"notes": ["By Löwdin's projections, In1's p orbital along the axis of Vzz holds 0.60 electrons, and the two across it 0.47 each on average; In2's p orbital along the axis of Vzz holds 0.64 electrons, and the two across it 0.47 each on average. These counts move charge from anions to cations, so they compare only between sites with like neighbours, and to about 0.03 electron. In our tests an imbalance of under 0.2 electron followed the gradient poorly."]}, "run_times": {"this_property": ["r²SCAN+rVV10 single point with electric field gradients (72 atoms, 3×3×3 k-mesh): 45 s on 16 vCPUs (AMD EPYC).", "r²SCAN+rVV10 single point (72 atoms, 3×3×3 k-mesh): 95 s on 16 vCPUs (AMD EPYC).", "Together these used 37 vCPU-minutes."]}}